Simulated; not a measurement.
{"formula": "Li3IrO4", "space_group": "C2/m", "property": "orbital make-up of the electronic states", "method": {"name": "r²SCAN, with Löwdin's projections of the states", "program": "our DFT code", "known_error": "In our tests on 61 crystals, our DFT code and VASP agreed within 0.05 eV on a centre and 1 point on a share nine times in ten, but another choice of orbitals often changes a share by 10 to 60% of itself, and typically moves a centre by 0.1 eV, or by 0.3 for an early metal's d and 0.7 for a metal's p."}, "notes": ["Our DFT code projects the states on free atoms' orbitals, made orthogonal by Löwdin's method, and our own script averages over energy, so counts and shares are approximate.", "A shell's centre is the mean energy of the middle 80% of its filled states, over all its element's atoms, and its marks are the means around their 10% and 90% points. Its count includes its share of the bonds, so a formally empty shell has one too.", "What a shell has below the lowest energy that is counted, as in the 2s bands of N, O and F, is left out, so its count can be short.", "Energies are from the valence-band top, and states are counted down to −12 eV. A shell may have gaps between its marks, so its centre is a mean and needn't be a level. Weight in a distant band can pull a mark far out, and the centre too.", "The shares of the highest filled and the lowest empty state are means over any states that are degenerate with them. Those within 0.3 eV can differ, since a flatter band nearby can outweigh that state.", "The rest of the states lies in shells that aren't named, such as most elements' outer s, or in no orbital, as between the atoms. Most metals' empty p shells aren't projected on, so their neighbours' counts and shares take in part of that weight.", "These states are calculated without spin–orbit coupling, which would split Ir 5d.", "The remaining notes are on the crystal's structure and ground state.", "With spin–orbit coupling a gap in r²SCAN is usually too narrow, so it needn't be nearer the real one than the gap without.", "The magnetic orders were compared without spin–orbit coupling, which is strong on Ir, and can change which is lowest.", "r²SCAN can choose the wrong magnetic order, or give one to a crystal that really has none."], "caution": "The crystal's structure or ground state is in some doubt; see the notes after the results.", "values": {"filled_shells": {"Ir 5d": {"electrons_per_atom": 6.4, "centre_eV": -4.05, "lower_mark_eV": -6.8, "upper_mark_eV": -0.2}, "O 2p": {"electrons_per_atom": 5.0, "centre_eV": -3.41, "lower_mark_eV": -6.3, "upper_mark_eV": -1.1}}, "shares_within_0.3_eV_of_the_valence_band_top_percent": {"O 2p": 51, "Ir 5d": 46, "the rest": 3}, "shares_within_0.3_eV_of_the_conduction_band_bottom_percent": {"Ir 5d": 52, "O 2p": 44, "the rest": 3}, "shares_of_the_highest_filled_state_percent": {"O 2p": 55, "Ir 5d": 43, "the rest": 2}, "shares_of_the_lowest_empty_state_percent": {"Ir 5d": 52, "O 2p": 45, "the rest": 3}}, "structure": {"cell": {"a": 9.665, "b": 3.058, "c": 4.986, "beta": 102.65}, "sites": [["Li", "2a", 0, 0, 0], ["Li", "4i", 0.2516, 0, 0.7712], ["Ir", "2d", 0, 0.5, 0.5], ["O", "4i", 0.1128, 0, 0.3917], ["O", "4i", 0.38, 0, 0.1434]], "relaxed_in": "r²SCAN", "starting_structure": "a calculated one from the Open Quantum Materials Database"}, "ground_state": {"method": "r²SCAN", "program": "our DFT code", "energy_above_hull_meV_per_atom": 0, "magnetic_order": "antiferromagnetic"}, "notes_on_the_results": {"notes": ["The remaining notes are on the crystal's structure and ground state.", "Without a U, the gap in r²SCAN of a compound with moments on an open d shell can be several times too narrow.", "By the formula's charges, its Ir has four 5d electrons, and in an octahedron spin–orbit coupling usually leaves such an ion with no moment (J = 0). So the real crystal may well have no moments on Ir, and no order of them. In our tests K₂OsBr₆ and Ba₂YIrO₆ kept their moments even with the coupling, though both are really non-magnetic (Warzanowski et al., doi:10.1103/PhysRevB.108.125120, 2023; and Hammerath et al., arXiv:1707.06027, 2017)."]}, "run_times": {"this_property": ["Our DFT code, r²SCAN single point with density of states (32 atoms, 80 k-points, 672-point k-mesh for the density of states, spin-polarised): 5.3 min on 16 vCPUs (Intel Xeon)."]}}